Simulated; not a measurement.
{"formula": "MgHgSn2P4", "space_group": "I-4", "property": "point defect", "of": {"defect": "Al on Sn's site", "site": ["Sn", "2b", 0, 0, 0.5]}, "method": {"name": "r²SCAN+rVV10 supercell at one k-point, searched from several starting structures in PBEsol, corrected for its size, and set against HSE06's band edges", "program": "VASP 6.6.1, with our DFT code for the band edges and the permittivity, and pydefect 0.10.1 for the correction", "known_error": "Twenty-four acceptors' levels were 0.26 eV from measured ones on average, and mostly too deep; formation energies were 0.5 eV off for Schottky and Frenkel pairs, nearly all in halides, and a like calculation of neutral oxygen vacancies was 0.8 eV off."}, "notes": ["Only the nearest neighbours are listed, so longer bonds may be left out.", "The remaining notes are on the crystal's structure and ground state.", "Without spin–orbit coupling, a narrow gap in r²SCAN+rVV10 of a compound of Sb, Te, Hg or Tl can be too wide as well as too narrow."], "caution": "Some of these results are doubtful; see the notes after them.", "structure": {"cell": {"a": 5.889, "c": 11.505}, "sites": [["Mg", "2a", 0, 0, 0], ["Hg", "2c", 0, 0.5, 0.25], ["Sn", "2b", 0, 0, 0.5], ["Sn", "2d", 0, 0.5, 0.75], ["P", "8g", 0.2457, 0.2527, 0.6237]], "relaxed_in": "r²SCAN+rVV10", "starting_structure": "a calculated one from the Open Quantum Materials Database"}, "values": {"host_band_gap_eV": 1.35, "stable_charges": [0, -1], "transition_levels": [{"charges": "0/-1", "above_valence_band_eV": 0.03, "below_conduction_band_eV": 1.32, "kind": "shallow acceptor"}], "formation_energy_with_fermi_level_at_valence_band_top_eV": {"+1": 1.78, "0": 1.2, "-1": 1.23}, "formation_energy_with_fermi_level_in_mid_gap_eV": 0.56, "growth_for_these_energies": {"favours_the_defect": "most", "chemical_potentials_from_elements_at_0_K_eV": {"Al": -1.27, "Sn": 0.0}, "in_equilibrium_with": ["the phases into which the crystal would decompose, in its place", "elemental Sn", "solid MgP₄ from the Materials Project", "solid AlP from the Materials Project", "solid MgSnP₂ from the Materials Project"]}}, "ground_state": {"method": "r²SCAN+rVV10", "program": "our DFT code", "energy_above_hull_meV_per_atom": 43, "magnetic_order": "none"}, "notes_on_the_results": {"notes": ["Charges from +1 to −1 were calculated, in a supercell of 48 atoms whose images lie 10.9 Å apart. There, at one mean-value k-point, away from Γ, VASP relaxed ten defect structures with PBEsol, and then, with r²SCAN+rVV10, the best at each charge that the defect held. A relaxation stops, often at its first step in the second functional, once it is predicted to gain under 4 meV more in the first or 8 meV in the second, and that gain is counted. One that runs out of steps may have up to 50 meV left. The size correction (after Kumagai and Oba) uses a static permittivity of 13.6 to 13.9 by axis. Of two sites it is on the one that is lowest at a charge of −1, by 0.00 eV in PBEsol. Its other charges were started only there, and on another site its levels may differ.", "Aligned by the mean electrostatic potential, HSE06's valence-band top lies 0.23 eV below r²SCAN+rVV10's, and its conduction-band bottom 0.13 eV above r²SCAN+rVV10's, whose gap is 0.98 eV with the supercell's settings. These values leave out spin–orbit coupling, which narrows the ground state's gap by 0.02 eV. Unless it is said below, a deep level stays put while those edges move, so its depth changes by that edge's shift.", "The level (0/−1) is shallow: no deeper state of its hole was found by a search that began in PBEsol, and a hydrogen-like model with a calculated band mass of 0.44 free-electron masses binds it by roughly 0.031 eV. No positive state was found to be stable in the gap (though the crossing (+1/−1) lies only 0.28 eV inside the valence band).", "At a charge of −1, it has 4 P at 2.37 Å, where Sn had 4 P at 2.52 Å.", "At a charge of +1 it or the atoms near it can rearrange, but the best such structure that was found misses being stable by 0.58 eV where it comes nearest: it has 4 P at 2.30 to 2.37 Å, where Sn had 4 P at 2.52 Å, and lies 0.4 Å off the site, and 2 P atoms have moved 0.9 to 1.0 Å off their sites, and two P have formed a bond of 2.26 Å.", "These energies put the crystal 43 meV per atom above its competing phases of other formulas, so it is taken as level with them, which narrows the chemical potentials' range or fixes them.", "With the Fermi level less than 0.12 eV below the conduction-band bottom its energy is below zero, so it would form until it had pushed the Fermi level back."]}, "run_times": {"this_property": ["Our DFT code, r²SCAN single point, 2 runs (8 atoms): 6 s (4×4×4 k-mesh) and 10 s (200 k-points) on 4 vCPUs (AMD EPYC).", "Our DFT code, r²SCAN single point with band energies, 2 runs (8 atoms, 4×4×4 k-mesh): 6 s (bands at 18 k-points) and 11 s (bands at 62 k-points) on 4 vCPUs (AMD EPYC).", "Our DFT code, HSE06 single point with band energies (8 atoms, 75 k-points, bands at 2 k-points): 27 s on 16 vCPUs (AMD EPYC 9R45).", "Our DFT code, r²SCAN single point with band energies (8 atoms, 5×5×5 k-mesh, bands at 4 k-points): 28 s on 4 vCPUs (AMD EPYC 7R43).", "Our DFT code, r²SCAN DFPT Γ-point phonons, permittivity and Born charges with their ground state (8 atoms, 128 k-points, 9×9×9 k-mesh for the density and further k-points of its own for the field's response): 85 s on 16 vCPUs (Intel Xeon).", "pydefect, finite-size charge corrections, 9 runs: 2 to 3 s each on 4 vCPUs (AMD EPYC), summing to 20 s.", "Its runs, timed or not, include those on the perfect crystal, and any on an element, but not those behind its hull of competing phases."]}}